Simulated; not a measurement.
{"formula": "BaLaO2I", "space_group": "P2_1/m", "property": "electric field gradients and quadrupole couplings", "method": {"name": "r²SCAN+rVV10", "program": "dft", "known_error": "In our tests on 74 crystals, 83 quadrupole couplings of various elements lay typically 10% from the measured ones, and within 25% four times in five, though small ones can be far off."}, "notes": ["The gradients are for atoms at rest. Vzz is the tensor's principal value of largest size. A coupling is the size of eQVzz/h, for the isotope's tabulated quadrupole moment Q (Stone, IAEA, INDC(NDS)-0833, 2021). A site's number counts its element's sites in the structure's order.", "Spin–orbit coupling is left out, which can move the gradients at and beside I. In our tests it moved some heavy elements' by next to nothing, and Bi's in Bi₂Se₃ by over half.", "The remaining notes are on the crystal's structure and ground state.", "The gap in r²SCAN+rVV10 is typically 20 to 30% too narrow, by our tests."], "caution": "Some of these results are doubtful; see the notes after them.", "values": {"sites": {"Ba": {"Vzz_1e21_V_per_m2": 8.18, "asymmetry": 0.41, "isotope": "137Ba", "quadrupole_coupling_size_MHz": 46.7, "highest_NQR_line_MHz": 24.0}, "La": {"Vzz_1e21_V_per_m2": 15.3, "asymmetry": 0.12, "isotope": "139La", "quadrupole_coupling_size_MHz": 76.0, "highest_NQR_line_MHz": 16.3}, "O1": {"Vzz_1e21_V_per_m2": 1.54, "asymmetry": 0.33, "isotope": "17O", "quadrupole_coupling_size_MHz": 0.955, "highest_NQR_line_MHz": 0.281}, "O2": {"Vzz_1e21_V_per_m2": 1.51, "asymmetry": 0.44, "isotope": "17O", "quadrupole_coupling_size_MHz": 0.937, "highest_NQR_line_MHz": 0.272}, "I": {"Vzz_1e21_V_per_m2": 3.93, "asymmetry": 0.94, "Vzz_axis": "along c", "isotope": "127I", "quadrupole_coupling_size_MHz": 65.4, "highest_NQR_line_MHz": 17.5}}}, "structure": {"cell": {"a": 7.596, "b": 4.4, "c": 8.581, "beta": 106.55}, "sites": [["Ba", "2e", 0.1713, 0.25, 0.4231], ["La", "2e", 0.1427, 0.25, 0.9078], ["O", "2e", 0.9801, 0.25, 0.1028], ["O", "2e", 0.9992, 0.25, 0.644], ["I", "2e", 0.5486, 0.25, 0.2387]], "relaxed_in": "r²SCAN+rVV10", "starting_structure": "a calculated one from the Alexandria database"}, "ground_state": {"method": "r²SCAN+rVV10", "program": "dft", "energy_above_hull_meV_per_atom": 39, "magnetic_order": "none"}, "notes_on_the_results": {"notes": ["By Löwdin's projections, I's p orbital along the axis of Vzz holds 1.79 electrons, and the two across it 1.80 each on average. These counts move charge from anions to cations, so they compare only between sites with like neighbours, and to about 0.03 electron. In our tests an imbalance of under 0.2 electron followed the gradient poorly.", "Where the asymmetry is near 1, Vzz's sign and axis say little."]}, "run_times": {"this_property": ["r²SCAN+rVV10 single point with electric field gradients (10 atoms, 140 k-points): 9 s on 16 vCPUs (Intel Xeon).", "r²SCAN+rVV10 single point (10 atoms, 140 k-points): 7 s on 16 vCPUs (AMD EPYC).", "Together these used 4.3 vCPU-minutes."]}}